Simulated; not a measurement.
{"formula": "Rb2CuTaSe4", "space_group": "Fddd", "property": "point defect", "of": {"defect": "Ba on Rb's site"}, "method": {"name": "r²SCAN+rVV10 supercell at one k-point, searched from several starting structures in PBEsol, corrected for its size, and set against HSE06's band edges", "program": "VASP 6.6.1, with our DFT code for the band edges and the permittivity, and pydefect 0.10.1 for the correction"}, "notes": ["Charges from +1 to −1 were calculated, in a supercell of 48 atoms whose images lie 11.0 Å apart. There, at one mean-value k-point, away from Γ, VASP relaxed ten defect structures with PBEsol, and then, with r²SCAN+rVV10, the best at each charge that the defect held. A relaxation stops, often at its first step in the second functional, once it is predicted to gain under 4 meV more in the first or 8 meV in the second, and that gain is counted. One that runs out of steps may have up to 50 meV left. The size correction (after Kumagai and Oba) uses a static permittivity of 6.3 to 7.5 by axis.", "The remaining notes are on the crystal's structure and ground state.", "r²SCAN+rVV10 puts Cu's and Ag's filled d levels too high, so such a compound's gap is typically 0.6 to 1.1 eV too narrow, and can close."], "caution": "Some of these results are doubtful; see the notes after them.", "structure": {"origin_choice": 2, "cell": {"a": 5.737, "b": 13.816, "c": 24.436}, "sites": [["Rb", "16g", 0.125, 0.125, 0.4457], ["Cu", "8a", 0.125, 0.125, 0.125], ["Ta", "8b", 0.125, 0.125, 0.625], ["Se", "32h", 0.1198, 0.2747, 0.9314]], "relaxed_in": "r²SCAN+rVV10", "starting_structure": "a measured one from the Crystallography Open Database"}, "values": {"host_band_gap_eV": 2.91, "stable_charges": [1, 0], "further_charges_may_be_stable": true, "transition_levels": [{"charges": "+1/0", "above_valence_band_eV": null, "below_conduction_band_eV": null}], "formation_energy_with_fermi_level_at_valence_band_top_eV": {"+1": -0.84, "0": null}, "formation_energy_with_fermi_level_in_mid_gap_eV": 0.61, "growth_for_these_energies": {"favours_the_defect": "most", "chemical_potentials_from_elements_at_0_K_eV": {"Ba": -3.71, "Rb": -1.88}, "in_equilibrium_with": ["elemental Cu", "solid RbBaTaSe₄ (structure by analogy)"]}, "unpaired_electrons": {"+1": 0, "0": 1}}, "ground_state": {"method": "r²SCAN+rVV10", "program": "our DFT code", "energy_above_hull_meV_per_atom": 0, "magnetic_order": "none"}, "notes_on_the_results": {"notes": ["Aligned by the mean electrostatic potential, HSE06's valence-band top lies 0.42 eV below r²SCAN+rVV10's, and its conduction-band bottom 0.24 eV above r²SCAN+rVV10's, whose gap is 2.24 eV with the supercell's settings. These values leave out spin–orbit coupling, which narrows the ground state's gap by 0.04 eV. Unless it is said below, a deep level stays put while those edges move, so its depth changes by that edge's shift.", "It isn't known whether the defect can turn negative.", "At a charge of +1, it has 8 Se at 3.47 to 3.58 Å, 2 Cu at 4.02 to 4.05 Å and 2 Ta at 4.04 Å, where Rb had 8 Se at 3.53 to 3.73 Å, 2 Cu at 4.12 Å and 2 Ta at 4.12 Å. At a charge of 0 the defect has the localised electron. 46% of its orbital is on one Ta, with 22% in all on two more Ta, up to 5.8 Å away. The first Ta's 4 bonds to Se, of 2.41 Å, lengthen by between 0.05 and 0.09 Å.", "The following capture's numbers are only for information, and aren't settled, since the energy of one of its two charges isn't. At a charge of 0 the defect can capture a hole from the valence-band top, which frees 2.26 eV. The atoms then move, by 2.1 amu^½ Å in mass-weighted distance, and give 0.35 eV to phonons, so the emission peaks at 1.90 eV. Of that relaxation, 0.11 eV is the correction for the cell's size, mostly for the ions' polarisation beyond it. The motion and its forces are only those within the cell. By the forces that set off that motion, the phonons' mean energy is 27 meV, and so the Huang–Rhys factor is 13. That makes the band 0.23 eV wide at half its height in the cold, and 0.33 eV at 300 K. The two states' parabolas cross 2.6 eV up, which is the classical barrier to capture without light. Any error in HSE06's gap passes into these energies.", "At a charge of −1 the extra electrons spread widely from each of the search's usual starting structures that settled in PBEsol, whose conduction band lies too low. So four distorted starting structures were relaxed again at a k-point where that band lies 0.16 eV higher. None gave a settled structure with those electrons localised in the gap. A DX centre isn't ruled out.", "At a charge of 0 the electron is loosely trapped. In our tests such ones came out up to 1.1 eV deeper than in HSE06, so that charge's energy and levels aren't settled.", "These numbers aren't settled, and are only for information. With the Fermi level at the valence-band top, the formation energy came out at 1.42 eV at a charge of 0. A localised carrier's energy is from an orbital of the distorted cell without it, and moves with its band edge from r²SCAN to HSE06. Counted from the valence-band top, the runs put the level (+1/0) at 2.25 eV.", "With the Fermi level less than 0.84 eV above the valence-band top its energy is below zero, so it would form until it had pushed the Fermi level back.", "Only the nearest neighbours are listed, so longer bonds may be left out. HSE06 often makes so wide a gap too narrow, by a few tenths of an eV or, in the widest, by over 2 eV, so levels may lie further from one edge or both than is given, and one just inside the true gap may be missed. The edges' error also passes into the formation energies of charged states, and of those with a shallow or localised carrier."], "on_the_method": {"known_error": "Twenty donors' levels were 0.15 eV from measured ones on average, but the seven deeper than 0.1 eV were 0.4 off and the worst 1.4; formation energies were 0.5 eV off for Schottky and Frenkel pairs, nearly all in halides, and a like calculation of neutral oxygen vacancies was 0.8 eV off."}}, "run_times": {"this_property": ["Our DFT code, r²SCAN single point, 2 runs (16 atoms): 17 s (20 k-points) and 29 s (80 k-points) on 4 vCPUs (AMD EPYC).", "Our DFT code, r²SCAN single point with band energies, 2 runs (16 atoms, 20 k-points): 12 s (bands at 27 k-points) and 17 s (bands at 64 k-points) on 16 vCPUs (AMD EPYC).", "Our DFT code, HSE06 single point with band energies (16 atoms, 24 k-points, bands at 4 k-points): 3.4 min on 16 vCPUs (Intel Xeon).", "Our DFT code, r²SCAN single point with band energies (16 atoms, 75 k-points, bands at 4 k-points): 32 s on 4 vCPUs (Intel Xeon).", "Our DFT code, r²SCAN DFPT Γ-point phonons, permittivity and Born charges with their ground state (16 atoms, 40 k-points, further k-points of its own for the field's response): 76 s on 16 vCPUs (Intel Xeon).", "pydefect, finite-size charge corrections, 17 runs: 2 to 3 s each on 4 vCPUs (AMD EPYC), summing to 47 s.", "Its runs, timed or not, include those on the perfect crystal, and any on an element, but not those behind its hull of competing phases."]}}